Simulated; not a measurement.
{"formula": "LiMgPO4", "space_group": "Pnma", "property": "Seebeck coefficient against doping and temperature", "of": {"carriers": "electrons"}, "method": {"name": "Boltzmann equation at a constant relaxation time, on r²SCAN's bands with spin–orbit coupling", "program": "The DFT code and BoltzTraP2 26.3.1", "known_error": "In our only tests with gaps over 1 eV in r²SCAN, on three oxides and TiCoSb, whose gaps reach 2.2 eV, it fell short of all 14 measured coefficients, typically by a third. Our checks add no k-points between the lines that a note describes, so a value can occasionally be off by several times what they show, above all where many bands cross near an edge, as in a supercell."}, "notes": ["Each mass is that of one parabolic band with as many electrons and the same conductivity or Seebeck coefficient.", "The values without an axis are for grains of all orientations side by side.", "While one sign of carrier conducts, the coefficient depends on how the relaxation time changes with energy, and not on its length. The second set of values has scattering in proportion to the density of states, which in doped crystals missed measurements by more, nearly always falling short, and sometimes had the wrong sign.", "The highest power factor is sought among the dopings of 10¹⁷ to 10²¹ per cm³ that give the coefficient the carriers' own sign, and leave the Fermi level within 0.5 eV of the gap.", "Doping only moves the Fermi level in the static crystal's bands, which is crude at 10²¹ per cm³. Phonon drag and polarons are left out, and whether the crystal can be so doped or so heated isn't calculated.", "The remaining notes are on the crystal's structure and ground state.", "The gap in r²SCAN is typically 20 to 30% too narrow, by our tests."], "structure": {"cell": {"a": 10.118, "b": 5.891, "c": 4.679}, "sites": [["Li", "4a", 0, 0, 0], ["Mg", "4c", 0.2226, 0.25, 0.4821], ["P", "4c", 0.4057, 0.25, 0.9165], ["O", "4c", 0.0478, 0.25, 0.7012], ["O", "4c", 0.3996, 0.25, 0.242], ["O", "8d", 0.1658, 0.5432, 0.2791]], "relaxed_in": "r²SCAN", "starting_structure": "a measured one from the Crystallography Open Database"}, "values": {"net_doping_per_cm3": [1e+18, 1e+19, 1e+20, 1e+21], "seebeck_coefficient_microvolt_per_K": {"300 K": [-408, -217, -70, null], "600 K": [-498, -302, -127, null], "900 K": [-552, -355, -170, null]}, "seebeck_coefficient_with_scattering_by_density_of_states_microvolt_per_K": {"300 K": [-364, -176, -46, null], "600 K": [-452, -257, -91, null], "900 K": [-503, -307, -128, null]}, "seebeck_coefficient_by_axis_microvolt_per_K": {"a": {"300 K": [null, null, -70, null], "600 K": [-498, -302, -127, null], "900 K": [-551, -354, -170, null]}, "b": {"300 K": [null, -217, -70, null], "600 K": [-498, -303, -128, null], "900 K": [-552, -355, -170, null]}, "c": {"300 K": [-408, -217, -70, null], "600 K": [-498, -302, -127, null], "900 K": [-551, -354, -169, null]}}, "conductivity_over_relaxation_time_1e18_per_ohm_m_s": {"300 K": [0.054, 0.54, 5.2, null], "600 K": [0.053, 0.53, 5.1, null], "900 K": [0.052, 0.51, 5.0, null]}, "conductivity_over_relaxation_time_by_axis_1e18_per_ohm_m_s": {"a": {"300 K": [null, null, 5.3, null], "600 K": [0.054, 0.54, 5.3, null], "900 K": [0.053, 0.53, 5.2, null]}, "b": {"300 K": [null, 0.56, 5.4, null], "600 K": [0.055, 0.54, 5.3, null], "900 K": [0.053, 0.53, 5.2, null]}, "c": {"300 K": [0.051, 0.51, 4.9, null], "600 K": [0.05, 0.5, 4.8, null], "900 K": [0.048, 0.48, 4.7, null]}}, "fermi_level_above_the_conduction_band_bottom_eV": {"300 K": [-0.06, 0.01, 0.14, null], "600 K": [-0.17, -0.04, 0.13, null], "900 K": [-0.3, -0.12, 0.1, null]}, "conductivity_mass_in_electron_masses": {"300 K": [0.52, 0.52, 0.54, null], "600 K": [0.53, 0.54, 0.55, null], "900 K": [0.55, 0.55, 0.56, null]}, "seebeck_mass_in_electron_masses": {"300 K": [0.51, 0.51, 0.52, null], "600 K": [0.52, 0.52, 0.52, null], "900 K": [0.52, 0.52, 0.53, null]}, "highest_power_factor_over_relaxation_time_1e10_W_per_m_K2_s": {"300 K": 3.0, "600 K": 8.3, "900 K": 15}, "doping_at_that_power_factor_per_cm3": {"300 K": 3e+19, "600 K": 9e+19, "900 K": 2e+20}, "seebeck_coefficient_at_that_power_factor_microvolt_per_K": {"300 K": -128, "600 K": -132, "900 K": -133}, "gap_of_these_bands_eV": 6.48}, "ground_state": {"method": "r²SCAN", "program": "dft", "energy_above_hull_meV_per_atom": 0, "magnetic_order": "none"}, "notes_on_the_results": {"notes": ["The bands have a gap of 6.48 eV, against a gap of 6.48 eV without spin–orbit coupling.", "Within 0.3 eV of their bottom, the conduction bands have minima at Γ (one valley).", "The sums count the calculated bands' states within 1.2 eV of the band edges, with BoltzTraP2's limit on the Fermi function's argument (fd._FD_XMAX) set to 60. For the second set, our script finds the mean squared velocity at each energy in bins of 0.005 meV, on up to eight randomly shifted k-meshes.", "BoltzTraP2 interpolated the bands from 261 k-points that symmetry leaves distinct, and misses further points near the edges by about 1 meV. The crystal's lattice planes lie up to 10.1 Å apart, so each k-point near a band edge was put on a line of 12 across the zone, at right angles to those planes. As a check, the sums were repeated with lines of half as many, and with a Fourier series that is smoother from one line to the next, each time with other random shifts. That changes the given tables of Seebeck coefficients and conductivities by 5% or less, with a coefficient's size taken as at least 86 μV/K and at most 500. Any that it changes by over 5%, or doesn't give, is null, as is an axis's coefficient wherever its conductivity is. So is any mass or power factor that rests on one, or itself changes by over 10%, or whose best doping isn't settled.", "A Seebeck coefficient is also null where the Fermi level would lie over 0.5 eV beyond the gap, which wasn't calculated."]}, "run_times": {"this_property": ["r²SCAN+SOC single point with band energies, 3 runs (28 atoms, 36 k-points): from 19 s (bands at 25 k-points) to 35 s (bands at 61 k-points) on 16 vCPUs (AMD EPYC), summing to 75 s.", "r²SCAN+SOC single point with band energies (28 atoms, 36 k-points, bands at 169 k-points): 3.1 min on 16 vCPUs (Intel Xeon).", "BoltzTraP2, band interpolation and Boltzmann transport, 3 runs (28 atoms, 14 bands): from 27 s to 34 s (both of those: 261 irreducible k-points) on 4 vCPUs (AMD EPYC), summing to 92 s.", "BoltzTraP2, band interpolation and search for valleys (28 atoms, 14 bands, 98 irreducible k-points): 2 s on 4 vCPUs (AMD EPYC).", "Together these used 76 vCPU-minutes."]}}